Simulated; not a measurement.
{"material": "amorphous Sc₀.₅Y₀.₅O₁.₀₉N₀.₂₇ on GaN", "family": "amorphous insulators on GaN and silicon carbide", "design": {"channel": "GaN", "host": "Y", "guest": "Sc", "share": 0.5, "nitrogen": 0.2}, "what": "one cell of amorphous Sc₀.₅Y₀.₅O₁.₀₉N₀.₂₇", "formula": "Sc22Y22N12O48", "method": "Quenched from the melt with the learned potential PET-MAD, which also gave the vibrations, and relaxed with its cell in r²SCAN (our DFT code). The gap with vibrations is from one snapshot, so its difference from the gap at rest is noisy. A gap is at Γ. It passes over one filled level for every 20 anions, and up to as many empty ones that are spread over fewer than ten atoms. The optical permittivity is from r²SCAN in VASP.", "check_against_measurements": {"summary": "Barriers for holes were compared with 18 photoemission values from three groups, mostly of simple oxides on GaN. A change of insulator within one group's values was 0.63 eV off, against 1.03 eV for predicting no change, but among the metal oxides alone it was hardly better than predicting no change. Barriers for electrons failed the same check (1.6 eV off, no better than no change), and oxynitrides, the interface's own dipole and the other properties are unchecked.", "properties": {"barrier for holes": {"bar": "missed, with an error in a change of 0.63 eV, where 0.5 was allowed and predicting no change gives 1.03", "least_change_taken_as_resolved": "0.65 eV"}}, "failed": {"barrier for electrons": "an error in a change of 1.63 eV, against a bar of 0.50 and 1.60 for predicting no change"}}, "known_limit": "Against 12 measured cases on GaN and SiC, ten of this method's conduction edges were within about 0.8 eV, as often high as low. MgO's was about 3 eV too low, and that of an oxide of Al and Ti 1.5 eV too high. So a change in the barrier for electrons between insulators was no better than predicting none.", "caveats": ["By our own rule, a cell is partly crystallised if its cations' strongest Bragg peak is over half a perfect crystal's. Glassy ones have 0.15 to 0.4 of it, and some lie between.", "The hybrid's gaps of these glasses can miss those of real films by about 2 eV either way. Silica's is 9.9 eV against a measured 8.9 (Afanas'ev and Stesmans, 2000), and MgO's barriers on GaN are 2.3 eV for holes and 0.1 for electrons, against a measured 1.2 and 2.8 (Supardan and colleagues, 2019)."], "quench_ps": 13.8, "partly_crystallised": false, "density_g_cm3": 4.362, "optical_permittivity_zz": 4.444, "gap_ev": {"r2scan": 3.172, "hse06": 4.012, "dielectric_dependent_pbe0": 4.55, "dielectric_dependent_pbe0_with_vibrations": 4.38}, "cations": {"Sc": {"anions_around": 5.455, "median_bond_angstrom": 2.125}, "Y": {"anions_around": 6.318, "median_bond_angstrom": 2.314}}, "largest_force_left_ev_angstrom": 0.061, "structure_from_learned_potential": {"lattice_angstrom": [[11.389, 0.0, 0.0], [0.0, 11.389, 0.0], [0.0, 0.0, 11.389]], "sites_fractional": [["Sc", 0.5906, 0.016, 0.7531], ["O", 0.6218, 0.6655, 0.0051], ["O", 0.8588, 0.8857, 0.2314], ["Sc", 0.4327, 0.3099, 0.2563], ["Y", 0.4752, 0.0626, 0.4907], ["N", 0.7697, 0.9533, 0.742], ["O", 0.111, 0.1397, 0.3478], ["Y", 0.9607, 0.992, 0.0893], ["O", 0.8578, 0.2149, 0.6998], ["O", 0.0147, 0.8357, 0.5036], ["O", 0.8587, 0.384, 0.898], ["Y", 0.8014, 0.5188, 0.5783], ["O", 0.7916, 0.4029, 0.1171], ["N", 0.4493, 0.9619, 0.6599], ["Y", 0.0684, 0.0176, 0.4928], ["Sc", 0.2567, 0.4741, 0.6716], ["Y", 0.185, 0.246, 0.8786], ["O", 0.0111, 0.4053, 0.2456], ["Sc", 0.7706, 0.9767, 0.5631], ["Y", 0.2691, 0.0259, 0.6976], ["O", 0.4524, 0.7469, 0.4962], ["Sc", 0.742, 0.5118, 0.95], ["Sc", 0.5405, 0.4017, 0.4901], ["O", 0.8656, 0.6319, 0.031], ["N", 0.2605, 0.3139, 0.2675], ["O", 0.0963, 0.3716, 0.9974], ["O", 0.6451, 0.0996, 0.5809], ["Y", 0.8641, 0.7727, 0.401], ["O", 0.2793, 0.0797, 0.5051], ["O", 0.8652, 0.1589, 0.1916], ["O", 0.9699, 0.7071, 0.8089], ["O", 0.409, 0.179, 0.1185], ["Sc", 0.2549, 0.2431, 0.4374], ["Sc", 0.7421, 0.7737, 0.1092], ["O", 0.6177, 0.8807, 0.1725], ["Y", 0.0197, 0.5123, 0.8772], ["N", 0.1231, 0.6215, 0.0209], ["O", 0.3368, 0.3464, 0.8445], ["Y", 0.1899, 0.4612, 0.1419], ["Sc", 0.7603, 0.2352, 0.5391], ["O", 0.4695, 0.4775, 0.3353], ["Sc", 0.6285, 0.743, 0.5605], ["Sc", 0.4838, 0.0095, 0.1276], ["Y", 0.091, 0.4971, 0.4158], ["Y", 0.0925, 0.7255, 0.6521], ["O", 0.1629, 0.5839, 0.7739], ["Sc", 0.7271, 0.2973, 0.7921], ["N", 0.0853, 0.1103, 0.6712], ["O", 0.4946, 0.0011, 0.3121], ["Y", 0.7815, 0.7616, 0.7932], ["Sc", 0.0192, 0.2742, 0.6361], ["Sc", 0.6931, 0.2767, 0.1875], ["Sc", 0.282, 0.6165, 0.9135], ["O", 0.0987, 0.8584, 0.1106], ["O", 0.8304, 0.8732, 0.9875], ["O", 0.8714, 0.1203, 0.9539], ["O", 0.7241, 0.6562, 0.2447], ["N", 0.5767, 0.7473, 0.7396], ["N", 0.3308, 0.7851, 0.9571], ["O", 0.605, 0.4192, 0.8841], ["O", 0.2045, 0.5939, 0.2914], ["O", 0.3558, 0.5382, 0.0649], ["N", 0.6689, 0.3642, 0.6241], ["O", 0.6278, 0.5702, 0.5265], ["N", 0.8763, 0.0837, 0.4581], ["O", 0.092, 0.3685, 0.7582], ["O", 0.2296, 0.8434, 0.6785], ["Y", 0.4836, 0.2832, 0.9541], ["O", 0.0961, 0.1387, 0.0539], ["Y", 0.9372, 0.2791, 0.0449], ["Y", 0.5515, 0.5285, 0.729], ["Y", 0.5221, 0.5702, 0.1619], ["O", 0.56, 0.9447, 0.9433], ["Y", 0.9382, 0.0424, 0.7919], ["Y", 0.7329, 0.0182, 0.2893], ["O", 0.9141, 0.3574, 0.5053], ["O", 0.0573, 0.9282, 0.9011], ["O", 0.284, 0.0778, 0.8817], ["O", 0.8071, 0.7216, 0.5927], ["O", 0.7604, 0.561, 0.7756], ["O", 0.6453, 0.1133, 0.1274], ["O", 0.202, 0.5981, 0.5403], ["Sc", 0.5364, 0.8256, 0.3249], ["Sc", 0.7053, 0.0511, 0.9685], ["O", 0.5525, 0.3692, 0.1311], ["N", 0.686, 0.8729, 0.4363], ["Y", 0.8763, 0.5439, 0.2088], ["N", 0.4218, 0.7085, 0.2581], ["Sc", 0.3625, 0.6148, 0.3976], ["O", 0.1643, 0.3552, 0.5335], ["Sc", 0.5088, 0.7798, 0.9144], ["Sc", 0.01, 0.7579, 0.9793], ["Y", 0.255, 0.7432, 0.1525], ["Sc", 0.2257, 0.9374, 0.9718], ["N", 0.6197, 0.1679, 0.8619], ["O", 0.3112, 0.9602, 0.1346], ["O", 0.4159, 0.4567, 0.5904], ["O", 0.3831, 0.6118, 0.7644], ["Sc", 0.3992, 0.7825, 0.6651], ["O", 0.7083, 0.2697, 0.3595], ["O", 0.4434, 0.2504, 0.4283], ["Y", 0.9452, 0.2391, 0.3435], ["Y", 0.2273, 0.1311, 0.1859], ["O", 0.9205, 0.5884, 0.404]]}, "structure_after_r2scan": {"lattice_angstrom": [[11.316, 0.042, -0.314], [0.042, 11.359, 0.259], [-0.314, 0.259, 11.51]], "sites_fractional": [["Sc", 0.6163, 0.9966, 0.7461], ["O", 0.6014, 0.648, 0.995], ["O", 0.881, 0.9292, 0.2732], ["Sc", 0.4479, 0.2959, 0.2665], ["Y", 0.4714, 0.0481, 0.5006], ["N", 0.7985, 0.935, 0.7337], ["O", 0.1124, 0.1247, 0.3383], ["Y", 0.9655, 0.9979, 0.1254], ["O", 0.8524, 0.2149, 0.7065], ["O", 0.9715, 0.8637, 0.5268], ["O", 0.856, 0.378, 0.9002], ["Y", 0.7783, 0.5008, 0.5901], ["O", 0.7947, 0.4206, 0.114], ["N", 0.4505, 0.9538, 0.6783], ["Y", 0.0741, 0.0214, 0.5034], ["Sc", 0.2399, 0.4805, 0.6995], ["Y", 0.1773, 0.245, 0.8699], ["O", 0.0214, 0.4117, 0.2368], ["Sc", 0.8055, 0.9591, 0.5603], ["Y", 0.2685, 0.0162, 0.7179], ["O", 0.4525, 0.7736, 0.4805], ["Sc", 0.7326, 0.4985, 0.9502], ["Sc", 0.5132, 0.392, 0.5079], ["O", 0.8401, 0.6433, 0.9915], ["N", 0.2716, 0.3036, 0.2659], ["O", 0.1032, 0.3718, 0.9935], ["O", 0.6525, 0.0762, 0.5767], ["Y", 0.8577, 0.7693, 0.3819], ["O", 0.2748, 0.076, 0.5223], ["O", 0.8683, 0.1815, 0.2022], ["O", 0.9622, 0.7057, 0.8087], ["O", 0.4041, 0.1824, 0.1161], ["Sc", 0.2492, 0.2337, 0.4327], ["Sc", 0.7191, 0.7744, 0.0755], ["O", 0.6239, 0.9007, 0.1601], ["Y", 0.0098, 0.518, 0.8782], ["N", 0.0986, 0.6233, 0.0417], ["O", 0.3283, 0.3541, 0.8352], ["Y", 0.1938, 0.4566, 0.1455], ["Sc", 0.7501, 0.2243, 0.5369], ["O", 0.4814, 0.4618, 0.3345], ["Sc", 0.6316, 0.7364, 0.55], ["Sc", 0.4814, 0.0242, 0.1405], ["Y", 0.105, 0.5117, 0.4104], ["Y", 0.0699, 0.7343, 0.6577], ["O", 0.1619, 0.5951, 0.7962], ["Sc", 0.7184, 0.2825, 0.795], ["N", 0.094, 0.1252, 0.6962], ["O", 0.5035, 0.019, 0.3135], ["Y", 0.7708, 0.7477, 0.7995], ["Sc", 0.0053, 0.2736, 0.6311], ["Sc", 0.7, 0.286, 0.1826], ["Sc", 0.2746, 0.6353, 0.9267], ["O", 0.1056, 0.868, 0.1055], ["O", 0.8576, 0.8772, 0.0202], ["O", 0.8678, 0.1158, 0.9681], ["O", 0.7525, 0.6784, 0.2221], ["N", 0.5778, 0.7368, 0.7168], ["N", 0.3325, 0.7991, 0.9661], ["O", 0.5985, 0.399, 0.8816], ["O", 0.2399, 0.5936, 0.3067], ["O", 0.3463, 0.5531, 0.0752], ["N", 0.6479, 0.349, 0.6299], ["O", 0.5971, 0.5645, 0.5245], ["N", 0.8893, 0.1093, 0.4812], ["O", 0.0851, 0.3829, 0.7423], ["O", 0.2212, 0.8461, 0.6469], ["Y", 0.477, 0.2638, 0.947], ["O", 0.0994, 0.1332, 0.045], ["Y", 0.9422, 0.2799, 0.0494], ["Y", 0.5384, 0.5276, 0.7312], ["Y", 0.5247, 0.5595, 0.1557], ["O", 0.6333, 0.8824, 0.9144], ["Y", 0.9424, 0.0453, 0.805], ["Y", 0.732, 0.0437, 0.3029], ["O", 0.8785, 0.3658, 0.5017], ["O", 0.0836, 0.9147, 0.8732], ["O", 0.2992, 0.0893, 0.8951], ["O", 0.8087, 0.6903, 0.5702], ["O", 0.7447, 0.5489, 0.7726], ["O", 0.6448, 0.1278, 0.12], ["O", 0.1484, 0.5862, 0.5717], ["Sc", 0.548, 0.8394, 0.3147], ["Sc", 0.7082, 0.0394, 0.9847], ["O", 0.5467, 0.3653, 0.1279], ["N", 0.6899, 0.8743, 0.4308], ["Y", 0.9114, 0.5699, 0.172], ["N", 0.4507, 0.7053, 0.2522], ["Sc", 0.4041, 0.6143, 0.3924], ["O", 0.1135, 0.3225, 0.4882], ["Sc", 0.4982, 0.7658, 0.8894], ["Sc", 0.0076, 0.7762, 0.9727], ["Y", 0.2665, 0.7439, 0.1624], ["Sc", 0.2262, 0.9468, 0.983], ["N", 0.6156, 0.141, 0.8605], ["O", 0.3179, 0.9564, 0.1527], ["O", 0.3874, 0.4711, 0.5936], ["O", 0.3905, 0.6352, 0.7934], ["Sc", 0.3969, 0.7869, 0.6451], ["O", 0.6828, 0.2419, 0.3497], ["O", 0.437, 0.2402, 0.4462], ["Y", 0.9588, 0.2572, 0.3564], ["Y", 0.2294, 0.129, 0.1865], ["O", 0.9711, 0.627, 0.3428]]}, "run_times": ["r²SCAN and HSE06 on the channel's crystal in our DFT code (4 atoms): 11 s on 16 vCPUs (Intel Xeon).", "melt, quench and vibrations of the glass with PET-MAD, 6 runs (104 atoms): 1,481 to 5,841 s each on 4 vCPUs (AMD EPYC).", "r²SCAN relaxation of the glass in our DFT code, 6 runs (104 atoms): 100 to 477 s each on 16 vCPUs (AMD EPYC).", "levels of the glass in our DFT code, once with HSE06 and twice with dielectric-dependent PBE0, 6 runs (104 atoms): 223 to 449 s each on 16 vCPUs (AMD EPYC, Intel Xeon).", "melt and quench of the insulator on the channel with PET-MAD, 10 runs (285 atoms): 625 to 1,804 s each on 16 vCPUs (AMD EPYC, Intel Xeon).", "r²SCAN relaxation of the stack in our DFT code, 10 runs (375 atoms): 443 to 846 s each on 16 vCPUs (Intel Xeon)."]}